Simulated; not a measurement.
{"formula": "Na2AuSbCl6", "space_group": "P1", "property": "Mössbauer parameters", "of": {"nucleus": "197Au"}, "method": {"name": "r²SCAN+rVV10", "program": "dft", "known_error": "Those of linear gold(I) were 11 to 38% too small, and those of square-planar gold(III) up to 1.9 mm/s off, most of all where the measured one is near zero."}, "notes": ["Spin–orbit coupling is left out, which can move the gradients at and beside Au and Sb. In our tests it moved some heavy elements' by next to nothing, and Bi's in Bi₂Se₃ by over half.", "The remaining notes are on the crystal's structure and ground state.", "In our tests on compounds of Rh, Ir, Pd, Pt or Au with oxygen or a halogen, the gap in r²SCAN+rVV10 was typically 30 to 50% narrower than HSE06's, which may itself be too wide.", "With spin–orbit coupling a gap in r²SCAN+rVV10 is usually too narrow, so it needn't be nearer the real one than the gap without."], "structure": {"cell": {"a": 6.779, "b": 6.949, "c": 7.496, "alpha": 116.33, "beta": 88.87, "gamma": 120.83}, "sites": [["Na", "1a", 0, 0, 0], ["Na", "1a", 0.4943, 0.0282, 0.5429], ["Au", "1a", 0.608, 0.3977, 0.2826], ["Sb", "1a", 0.2042, 0.3932, 0.5858], ["Cl", "1a", 0.0908, 0.9218, 0.3314], ["Cl", "1a", 0.289, 0.8617, 0.809], ["Cl", "1a", 0.3847, 0.5475, 0.2557], ["Cl", "1a", 0.5654, 0.5063, 0.8025], ["Cl", "1a", 0.7737, 0.1846, 0.2922], ["Cl", "1a", 0.9379, 0.2326, 0.7874]], "relaxed_in": "r²SCAN+rVV10", "starting_structure": "a calculated one from the Alexandria database"}, "values": {"sites": {"Au": {"isomer_shift_mm_per_s": null, "quadrupole_splitting_mm_per_s": -3.92, "Vzz_1e21_V_per_m2": -36.4, "asymmetry": 0.29, "Vzz_axis": "towards a neighbouring Cl"}}}, "ground_state": {"method": "r²SCAN+rVV10", "program": "dft", "energy_above_hull_meV_per_atom": 68, "magnetic_order": "none"}, "notes_on_the_results": {"notes": ["The parameters are for atoms at rest. Velocities are for the γ ray of 77.3 keV. The splitting has the sign of eQVzz, for the ground level's tabulated quadrupole moment Q of +547 mb (Stone, IAEA, INDC(NDS)-0833, 2021).", "At Au the isomer shift comes out as −0.35 mm/s.", "By Löwdin's projections in the DFT code, Au's d orbitals hold 9.71 electrons, and dxy + dx²−y² − (dxz + dyz)/2 − dz² is +0.25, with z along the axis of Vzz. These counts move charge from anions to cations, so they compare only between sites with like neighbours, and to about 0.03 electron. A positive imbalance makes Vzz more positive, but uneven p orbitals, which aren't counted, often outweigh it.", "The isomer shift is against a source in Pt, from the density at the nucleus by a straight line that is fitted to the measured shifts of 12 sites. It misses those by nearly a fifth of their range, so the shift isn't given as a value."]}, "run_times": {"this_property": ["r²SCAN+rVV10 single point with electric field gradients (10 atoms, 168 k-points): 62 s on 4 vCPUs (Intel Xeon).", "r²SCAN+rVV10 single point (10 atoms, 168 k-points): 25 s on 16 vCPUs (Intel Xeon).", "Together these used 11 vCPU-minutes."]}}